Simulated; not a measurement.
{"formula": "TaRuSb", "space_group": "F-43m", "property": "large polarons", "method": {"name": "r²SCAN, by Fröhlich's model and Feynman's solution of it, from the band masses, the Born charges and the vibrations at Γ", "program": "dft", "known_error": "In our tests on six simple semiconductors and halides, the electrons' coupling lay within 20% of the value that follows from measurements in five (listed by Devreese, arXiv:cond-mat/0004497) and was half of it in CuCl (whose measured phonon we took from memory), and holes, edges of d or f bands and compounds of Pb, Bi or Po weren't tested."}, "notes": ["Spin–orbit coupling is left out. Where the edge is made of the p, d or f levels of Ta or Sb, it can change a mass severalfold, and the other values change with the mass.", "Masses are in electron masses, at the polar phonons' energy from each band edge, and α is the Fröhlich coupling. The model leaves out short-range forces, which can trap a carrier whatever its α."], "caution": "Some of these results are doubtful; see the notes after them.", "values": {"electron_frohlich_coupling": 0.262, "electron_polaron_binding_meV": 9.1, "electron_polaron_mass_m_e": 0.34, "hole_frohlich_coupling": 0.376, "hole_polaron_binding_meV": 13, "hole_polaron_mass_m_e": 0.74, "mean_longitudinal_polar_phonon_meV": 35}, "structure": {"cell": {"a": 6.154}, "sites": [["Ta", "4a", 0, 0, 0], ["Ru", "4c", 0.25, 0.25, 0.25], ["Sb", "4b", 0.5, 0.5, 0.5]], "relaxed_in": "r²SCAN", "starting_structure": "a calculated one from the Materials Project"}, "ground_state": {"method": "r²SCAN", "program": "dft", "energy_above_hull_meV_per_atom": 0, "magnetic_order": "none"}, "notes_on_the_results": {"notes": ["ε∞ is 17.63 and ε₀ is 29.7, and 1/ε∞ − 1/ε₀, as a mean over directions, is 0.0230. The longitudinal polar modes that screen most lie at about 36 meV.", "Electrons, at X: the conductivity mass is 0.32, and α uses ⟨√m⟩² = 0.33. Summed over the polar modes, α is 0.26, and with a mean phonon of 35 meV the length √(ħ/2mω) is 18.2 Å. The polaron is bound by 9.1 meV, and its mass is 0.34.", "Holes, at L: the conductivity mass is 0.69, and α uses ⟨√m⟩² = 0.68, over 2 bands. Summed over the polar modes, α is 0.38, and with a mean phonon of 35 meV the length √(ħ/2mω) is 12.7 Å. The polaron is bound by 13.2 meV, and its mass is 0.74.", "With so narrow a calculated gap, ε∞ and a light band's mass can be far off, and the polarons' values with them.", "The remaining notes are on the crystal's structure and ground state.", "Without spin–orbit coupling, a narrow gap in r²SCAN of a compound of Sb, Te, Hg or Tl can be too wide as well as too narrow."]}, "run_times": {"this_property": ["r²SCAN DFPT Γ-point phonons, permittivity and Born charges with their ground state (3 atoms, 6×6×6 k-mesh, 6×6×6 k-mesh for the field's response in a reduced basis): 56 s on 4 vCPUs (AMD EPYC).", "r²SCAN single point with band energies, 2 runs (3 atoms, 6×6×6 k-mesh): 3 s (bands at 56 k-points) and 3 s (bands at 35 k-points) on 4 vCPUs (AMD EPYC).", "Together these used 4.1 vCPU-minutes."]}}